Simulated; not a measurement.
{"formula": "Mg3Bi2", "space_group": "P-3m1", "property": "a first look at the mean thermal expansion and, from orthorhombic up, each axis's", "method": {"name": "quasi-harmonic phonons in a learned potential, starting from the crystal as relaxed in r²SCAN+rVV10", "program": "the learned potential PET-OMAD", "settings": {"potential": "PET-OMAD"}, "run_in": "PET-OMAD", "by_quantity": ["bulk modulus: PET-OMAD, Reuss's bound at 300 K, on a structure that the potential relaxed and DFT didn't", "Grüneisen parameter: PET-OMAD, quasi-harmonic to first order, on a structure that the potential relaxed and DFT didn't, at 300 K", "heat capacity: PET-OMAD, quasi-harmonic to first order, at constant pressure, on a structure that the potential relaxed and DFT didn't, at 300 K", "linear thermal expansion: PET-OMAD, quasi-harmonic to first order, on a structure that the potential relaxed and DFT didn't, at 300 K; a mean over directions"], "in_general": "The potential, not DFT, relaxes the crystal, whose phonons are calculated with it pulled and pushed. Grüneisen's relation gives the expansion, at the volume of 0 K. A potential's phonons can change erratically with strain. Which axis expands most is often wrong. The potential gives the forces and stresses. Our own scripts relax the crystal and take its compliance and force constants by finite differences, phonopy interpolates those, and the scripts sum over the modes.", "caveats": ["In our test PET-OMAD ranked the axes rightly for only 11 of 22 crystals. It leaves out electrons, spins, defects, melting and other changes of phase, and any anharmonicity beyond the modes' shift with strain.", "This first-order formula was chosen here over the full quasi-harmonic one because it matched measured expansions better, and this crystal may have been among those compared."]}, "caution": "Some of these results are doubtful; see the notes after them.", "structure": {"cell": {"a": 4.647, "c": 7.373}, "sites": [["Mg", "1a", 0, 0, 0], ["Mg", "2d", "1/3", "2/3", 0.3711], ["Bi", "2d", "1/3", "2/3", 0.7773]], "relaxed_in": "r²SCAN+rVV10", "starting_structure": "a calculated one from the Materials Project"}, "values": {"mean_linear_thermal_expansion_at_300_K_by_a_learned_potential_in_10⁻⁶/K": 22.8, "mean_linear_thermal_expansion_from_300_to_1000_K_by_a_learned_potential_in_10⁻⁶/K": null, "mean_Grüneisen_parameter_at_300_K_by_a_learned_potential": 1.81, "thermal_pressure_coefficient_at_300_K_by_a_learned_potential_in_MPa/K": 2.6, "Reuss_bulk_modulus_at_300_K_by_a_learned_potential_in_GPa": "36.4 (and 38.4 at 0 K without vibrations)", "heat_capacity_at_constant_pressure_at_300_K_by_a_learned_potential_in_J/(K·mol_of_atoms)": 24.9, "thermal_expansion_along_a_at_300_K_by_a_learned_potential_in_10⁻⁶/K": 13.5, "thermal_expansion_along_b_at_300_K_by_a_learned_potential_in_10⁻⁶/K": 13.5, "thermal_expansion_along_c_at_300_K_by_a_learned_potential_in_10⁻⁶/K": 41.5}, "notes_on_the_results": {"notes": ["Thermal expansion, quasi-harmonic to first order, in the learned potential PET-OMAD, which learned PBEsol. The potential itself relaxed the crystal, to 27.56 Å³ per atom, and every value here is for that structure, which DFT didn't relax. The phonons are on a dense mesh, with the crystal pulled and pushed a little. The axes are those of its cell in P-3m1, with a = 4.66 and c = 7.34 Å. The values along them are very unsure: the length of our pulls alone can part two equivalent directions by 10 × 10⁻⁶/K, as it did when hcp Zr was treated as orthorhombic. In our test PET-OMAD ranked the axes rightly for only 11 of 22 crystals. It leaves out electrons, spins, defects, melting and other changes of phase, and any anharmonicity beyond the modes' shift with strain.", "At 300 K the mean linear coefficient is 22.8 × 10⁻⁶/K: 13.5 across c and 41.5 along c. The mean coefficient is 17.6 at 100 K, 21.8 at 200 K and 23.2 at 400 K. By 500 K its length along an axis has changed by over 1.7%, beyond which this first-order theory isn't trusted. At face value, and if the crystal stays solid, it gives an average of 23.5 from 300 to 1000 K, which isn't counted as a result. The modes and the stiffness are kept as at 0 K, so a real crystal's coefficient usually rises further when hot.", "At 300 K the coefficient is the mean Grüneisen parameter, 1.81, times the heat capacity, 1.44 J/(K cm³), over three times the bulk modulus, 38.0 GPa by Reuss's bound, all at the volume that zero-point motion gives at 0 K. The first two multiply to the thermal pressure coefficient, by which the pressure rises at fixed volume: 2.60 MPa/K.", "The lowest third of the modes, at 47 cm⁻¹ on average and with 88% of their kinetic energy on Bi, have a Grüneisen parameter of 1.51, and add 6.6 × 10⁻⁶/K to the mean coefficient. For the middle third (127 cm⁻¹, 74% on Mg) those are 2.35 and 9.9, and for the highest (209 cm⁻¹, 94% on Mg) 1.57 and 6.3.", "If the cell were held, the thermal pressure would grow by 2.22 across c and 3.27 along c, in MPa/K. The compliances that turn that into strain, at the volume of 0 K, are S₁₁ + S₁₂ = 13.2, S₁₃ = −4.84 and S₃₃ = 19.2 per TPa.", "Zero-point motion changes the static crystal's volume by +0.66%, and warming to 300 K by a further +1.58%. That takes the bulk modulus from the static crystal's 38.4 GPa to 36.4. The heat capacity at 300 K is 24.0 J/(K·mol of atoms) at constant volume, and 24.9 at constant pressure."], "on_the_method": {"caveats": ["The phonons are on a dense mesh, with the crystal pulled and pushed a little. The axes are those of its cell in P-3m1, with a = 4.66 and c = 7.34 Å. The values along them are very unsure: the length of our pulls alone can part two equivalent directions by 10 × 10⁻⁶/K, as it did when hcp Zr was treated as orthorhombic."]}}, "run_times": {"this_calculation": ["The learned potential PET-OMAD, relaxation (5 atoms): 10 s on 4 vCPUs (AMD EPYC).", "The learned potential PET-OMAD, relaxation, and quasi-harmonic phonons in supercells (5-atom unit cell): 48 s on 4 vCPUs (AMD EPYC).", "Together these used 3.9 vCPU-minutes."]}}